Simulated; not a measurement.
{"formula": "BaMgAu2Al", "space_group": "I-4m2", "property": "plasma frequency and Fermi velocity", "method": {"name": "r²SCAN", "program": "The DFT code and BoltzTraP2 26.3.1", "known_error": "In our tests on 28 metals, its plasma frequencies missed the measured ones by 13% in the median and were mostly too high, most of all in the magnets Fe and FeSn, at 1.7 and 2.6 times the measured."}, "notes": ["BoltzTraP2 interpolated the bands from 380 irreducible k-points. The sums over the Fermi surface are at 300 K, without spin–orbit coupling. The plasma frequency is Drude's, unscreened. All electrons are taken to have one mean free path λ, which isn't calculated. Correlations that make electrons heavier are left out."], "values": {"plasma_frequency_eV": 4.65, "rms_fermi_velocity_1e5_m_per_s": 6.48, "resistivity_times_mean_free_path_1e-16_ohm_m2": 15.6, "lowest_plasma_frequency_eV": 3.24, "highest_plasma_frequency_eV": 5.21, "resistivity_times_mean_free_path_along_best_axis_1e-16_ohm_m2": 12.4, "resistivity_times_mean_free_path_along_worst_axis_1e-16_ohm_m2": 32.6}, "structure": {"cell": {"a": 4.485, "c": 11.983}, "sites": [["Ba", "2a", 0, 0, 0], ["Mg", "2c", 0, 0.5, 0.25], ["Au", "4e", 0, 0, 0.3717], ["Al", "2d", 0, 0.5, 0.75]], "relaxed_in": "r²SCAN", "starting_structure": "a calculated one from the Alexandria database"}, "ground_state": {"method": "r²SCAN", "program": "dft", "energy_above_hull_meV_per_atom": 18, "magnetic_order": "none"}, "notes_on_the_results": {"notes": ["The plasma frequency is 5.21 eV in the ab plane and 3.24 along c, with a root mean square of 4.65. On their own k-mesh, these sums have 0.47 states per eV and atom at the Fermi level.", "The resistivity times λ is 12.4 × 10⁻¹⁶ Ω m² in the ab plane and 32.6 along c, with a harmonic mean of 15.6."]}, "run_times": {"this_property": ["r²SCAN single point with band energies, 4 runs (5 atoms, 400 k-points): from 16 s (bands at 87 k-points) to 45 s (bands at 320 k-points) on 4 vCPUs (AMD EPYC), summing to 2.0 min.", "r²SCAN single point with band energies (5 atoms, 400 k-points, bands at 380 k-points): 11 s on 16 vCPUs (AMD EPYC).", "BoltzTraP2, band interpolation and Boltzmann transport, 3 runs (5 atoms, 5 bands): from 7 s (161 irreducible k-points) to 8 s (87 irreducible k-points) on 4 vCPUs (AMD EPYC), summing to 22 s.", "Together these used 12 vCPU-minutes."]}}